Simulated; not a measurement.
{"formula": "La2RuZn2", "space_group": "C2/m", "property": "electric field gradients and quadrupole couplings", "method": {"name": "r²SCAN", "program": "dft", "known_error": "In our tests on 74 crystals, 83 quadrupole couplings of various elements lay typically 10% from the measured ones, and within 25% four times in five, though small ones can be far off."}, "notes": ["The gradients are for atoms at rest. Vzz is the tensor's principal value of largest size. A coupling is the size of eQVzz/h, for the isotope's tabulated quadrupole moment Q (Stone, IAEA, INDC(NDS)-0833, 2021). A site's number counts its element's sites in the structure's order."], "caution": "Some of these results are doubtful; see the notes after them.", "structure": {"cell": {"a": 11.207, "b": 3.953, "c": 11.311, "beta": 109.52}, "sites": [["La", "4i", 0.0057, 0, 0.345], ["La", "4i", 0.1968, 0, 0.1323], ["Ru", "4i", 0.3176, 0, 0.6945], ["Zn", "4i", 0.3095, 0, 0.4489], ["Zn", "4i", 0.4763, 0, 0.1065]], "relaxed_in": "r²SCAN", "starting_structure": "a calculated one from the Open Quantum Materials Database"}, "values": {"sites": {"La1": {"Vzz_1e21_V_per_m2": 10.4, "asymmetry": 0.02, "Vzz_axis": "at 76° to its shortest bond (to Ru)", "isotope": "139La", "quadrupole_coupling_size_MHz": 51.7, "highest_NQR_line_MHz": 11.1}, "La2": {"Vzz_1e21_V_per_m2": -4.93, "asymmetry": 0.29, "Vzz_axis": "at 73° to its shortest bond (to Ru)", "isotope": "139La", "quadrupole_coupling_size_MHz": 24.5, "highest_NQR_line_MHz": 5.21}, "Ru": {"Vzz_1e21_V_per_m2": -10.9, "asymmetry": 0.19, "isotope": "101Ru", "quadrupole_coupling_size_MHz": 121, "highest_NQR_line_MHz": 36.1}, "Zn1": {"Vzz_1e21_V_per_m2": 2.16, "asymmetry": 0.15, "isotope": "67Zn", "quadrupole_coupling_size_MHz": 6.38, "highest_NQR_line_MHz": 1.91}, "Zn2": {"Vzz_1e21_V_per_m2": -7.35, "asymmetry": 0.32, "isotope": "67Zn", "quadrupole_coupling_size_MHz": 21.7, "highest_NQR_line_MHz": 6.38}}}, "ground_state": {"method": "r²SCAN", "program": "dft", "energy_above_hull_meV_per_atom": 53, "magnetic_order": "none"}, "notes_on_the_results": {"notes": ["At Ru, Zn1 and Zn2, a coarser mesh of k-points may change the gradient by up to a quarter, or by 0.04 × 10²¹ V/m² where it is small.", "The remaining notes are on the crystal's structure and ground state.", "Another structure of this formula, one from Alexandria in space group C2/m too but with its atoms arranged differently, lies 5 meV per atom below the crystal."]}, "run_times": {"this_property": ["r²SCAN single point with electric field gradients, 2 runs (10 atoms): 54 s (1,800 k-points) and 60 s (864 k-points) on 16 vCPUs."]}}